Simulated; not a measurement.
{"material": "AuSn with Fe on 5 of 10 Au sites", "family": "alloyed compounds of solder joints and wire bonds", "design": {"compound": "AuSn", "pad_additive": "Fe", "pad_percent": 50, "solder_additive": "none", "solder_percent": 10}, "formula": "AuFeSn2", "started_from": "a measured structure of the plain compound (Zeitschrift für Physikalische Chemie, Abteilung B: Chemie der Elementarprozesse, Aufbau der Materie 14, 91, 1931; Crystallography Open Database 1510301)", "space_group_of_that_start": "P6_3/mmc", "method": "r²SCAN, at 0 K, with the cell and atoms relaxed and without spin–orbit coupling", "check_against_measurements": {"summary": "For plain compounds the change of volume passed its check against diffraction, where differences between two missed by 1.6 percentage points (root mean square, 106 crystals), or 2.1 for those of Fe and Co (19). So did an additive's effect on it in alloys without Fe or Co, missing by 0.8 in 10 series. The heat was compared with calorimetry on 52 crystals, and on 11 additions, whose effects it missed by 3.7 kJ for each mole of atoms, against a bar of 2.5, and the energy above rivals is unchecked.", "properties": {"change of volume": {"bar": "missed, with an error in an additive's effect of 1.01 percentage points in alloys with Fe or Co, the only ones that missed, against a bar of 1 and 1.7 for predicting no change", "least_change_taken_as_resolved": "2.2 percentage points"}, "heat of reaction": {"bar": "missed, with an error in a change of 11 kJ for each mole of atoms, against a bar of 8 and 27 for predicting no change", "least_change_taken_as_resolved": "11.1 kJ/mol of atoms"}}}, "warnings": "The compound is in the lowest of the ordered structures that were tried, which isn't always the one that is known, and it may form only when hot or under pressure. Most measured compounds of Cu, Ni, Fe and Co give out more heat than is calculated, so a positive heat needn't mean that one doesn't form. The rivals are the elements and a list of binary compounds, calculated in the same way, with no solid solutions or ternary compounds. Phonons aren't tested.", "volume_change_on_forming_from_the_solid_elements_percent": -1.93, "heat_of_formation_kJ_per_mole_of_atoms": -2.43, "energy_above_its_rivals_kJ_per_mole_of_atoms": 9.97, "rivals_lowest_mixture_by_shares_of_the_atoms": {"Fe": 0.25, "AuSn2": 0.75}, "largest_move_of_an_atom_on_relaxing_angstrom": 0.16, "largest_strain_of_the_cells_shape_percent": 1.0, "passes_the_test_of_stability": false, "test_of_stability": "On relaxing, no atom moves by over 0.6 Å and the cell's shape strains by at most 12%. The crystal also lies at most 5 kJ for each mole of atoms above its rivals, or, if the compound without additives already lies above its own rivals, at most 5 kJ more than that.", "volume_cubic_angstrom_per_atom": 20.701, "density_g_per_cm3": 9.831, "structure_before_relaxing": {"cell_angstrom": [[4.127, 0.0, 0.0], [-2.0635, 3.5741, 0.0], [0.0, 0.0, 5.2726]], "symbols": ["Au", "Fe", "Sn", "Sn"], "fractional_positions": [[0.0, 0.0, 0.0], [0.0, 0.0, 0.5], [0.33333, 0.66667, 0.25], [0.66667, 0.33333, 0.75]]}, "structure_after_relaxing": {"cell_angstrom": [[4.2349, 0.0, 0.0], [-2.1174, 3.6675, 0.0], [0.0, 0.0, 5.3314]], "symbols": ["Au", "Fe", "Sn", "Sn"], "fractional_positions": [[0.0, 0.0, 0.0], [0.0, 0.0, 0.5], [0.33333, 0.66667, 0.27918], [0.66667, 0.33333, 0.72082]]}, "additives_sites": "One ordered arrangement, the lowest that the learned potential PET-MAD found on relaxing candidates. It also gave the starting volume.", "moments_from_a_parallel_start_bohr_magnetons": [0.02, 2.56, -0.04, -0.04], "unused_percentage": "Where the design's additive is \"none\", nothing is added, and the percentage beside it has no effect.", "run_times": ["search of arrangements with the learned potential PET-MAD (20 atoms): 108 s on 16 vCPUs (Intel Xeon).", "r²SCAN relaxation of the cell, 2 runs (4 atoms): 306 to 338 s each on 4 vCPUs (Intel Xeon).", "r²SCAN relaxation of the cell, 2 runs (4 atoms): 84 to 89 s each on 16 vCPUs (Intel Xeon)."]}